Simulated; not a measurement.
{"formula": "Lu3Ir", "space_group": "Pnma", "property": "relaxed structure and formation energy", "method": {"name": "r²SCAN", "program": "dft", "known_error": "On alloys and other crystals with few anions or none in our tests, it missed measured formation enthalpies by 0.05 eV per atom and volumes by 1.5% on average. Its competing phases and elements may have used any of our builds. Put on one zero, their energies agreed within 0.13 meV per atom in nine of ten, but about one magnetic run in fifty ended in another state."}, "notes": ["A learned potential took the relaxation's first steps, and DFT finished it. No distortion of lower symmetry was looked for, except any that an order of spins or orbitals brings, so the crystal may be unstable against one.", "The values with spin–orbit coupling rest on a further run, with no atom moved. All the others leave it out.", "The hull is built from a list of measured and predicted phases of these elements, in the same method. Most of those were relaxed by a learned potential and then loosely by DFT, which in a few left the potential's cell as it was.", "In our tests the cohesive energies of 22 transition metals missed by 0.4 eV per atom on average, and a compound carries its elements' errors in proportion.", "The states at the Fermi level are averaged over about 0.1 eV.", "A label such as Lu1 counts that element's sites, in the structure's order.", "The formation energy is relative to hcp Lu (ferromagnetic in r²SCAN, unlike the real metal; the moments lower that metal by about 25 meV per Lu atom) and fcc Ir.", "Our list of phases has no other structure of this formula, so none was compared."], "structure": {"cell": {"a": 7.08, "b": 8.796, "c": 6.298}, "sites": [["Lu", "4c", 0.0333, 0.25, 0.1153], ["Lu", "8d", 0.1765, 0.059, 0.6775], ["Ir", "4c", 0.3907, 0.25, 0.9694]], "relaxed_in": "r²SCAN", "before_relaxation": {"source": "a calculated one from the Materials Project", "space_group": "Pnma", "cell": {"a": 7.161, "b": 9.031, "c": 6.235}, "sites": [["Lu", "4c", 0.035, 0.25, 0.1323], ["Lu", "8d", 0.1767, 0.0622, 0.671], ["Ir", "4c", 0.3825, 0.25, 0.9545]]}}, "values": {"formation_energy_eV_per_atom": -0.663, "energy_above_hull_meV_per_atom": 0, "cohesive_energy_eV_per_atom": 5.69, "band_gap_eV": 0.0, "states_at_fermi_level_per_eV_per_atom": 0.66, "unenhanced_sommerfeld_coefficient_mJ_per_K2_per_mol_of_atoms": 1.57, "density_g_per_cm3": 12.15, "volume_Å3_per_atom": 24.51, "magnetic_order": "none", "formation_energy_with_spin_orbit_eV_per_atom": -0.663, "band_gap_with_spin_orbit_eV": 0.0, "states_at_fermi_level_with_spin_orbit_per_eV_per_atom": 0.6, "dimensions_of_bonding": 3, "is_polar": false, "nearest_neighbours_Å": {"Lu–Ir": 2.69}, "neighbours": {"Lu1": "2 Ir at 2.69 and 2.80 Å (131° apart) and 8 Lu at 3.36 to 3.55 Å", "Lu2": "3 Ir (1 at 2.79, 1 at 2.92 and 1 at 3.05 Å) and 10 Lu at 3.36 to 3.66 Å", "Ir": "8 Lu at 2.69 to 3.05 Å"}, "lowest_mixture_of_other_formulas": [{"formula": "Lu5Ir2", "space_group": "C2/c", "share_of_atoms": 0.875, "formation_energy_eV_per_atom": -0.751, "structure_is_from": "the Materials Project"}, {"formula": "Lu", "share_of_atoms": 0.125}], "energy_above_that_mixture_meV_per_atom": -5}, "notes_on_the_results": {"notes": ["The relaxed crystal is itself among the listed phases, one from the Materials Project, and the Materials Project or the COD lists a sample in its space group.", "No lower state came from starting with parallel spins."]}, "run_times": {"relaxation_and_ground_state": ["r²SCAN single point, 2 runs (16 atoms): 29 s (96 k-points, light settings) and 40 s (24 k-points, spin-polarised) on 4 vCPUs (AMD EPYC).", "r²SCAN single point, 3 runs (16 atoms): from 15 s to 19 s (both of those: 96 k-points, spin-polarised, light settings) on 16 vCPUs (AMD EPYC), summing to 52 s.", "r²SCAN relaxation (16 atoms, 96 k-points, 7 steps): 28 s on 16 vCPUs (AMD EPYC).", "r²SCAN single point with band energies (16 atoms, 120 k-points, bands at 138 k-points): 33 s on 16 vCPUs (AMD EPYC).", "r²SCAN single point with density of states (16 atoms, 54 k-points, 432-point k-mesh for the density of states): 21 s on 16 vCPUs (AMD EPYC).", "r²SCAN+SOC single point with density of states (16 atoms, 54 k-points, 432-point k-mesh for the density of states): 90 s on 16 vCPUs (AMD EPYC).", "Together these used 64 vCPU-minutes."]}}